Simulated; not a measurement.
{"material": "amorphous Al₀.₈Ca₀.₂O₀.₈₅N₀.₃₇ on 4H-SiC", "family": "amorphous insulators on GaN and silicon carbide", "design": {"channel": "4H-SiC", "host": "Al", "guest": "Ca", "share": 0.2, "nitrogen": 0.3}, "what": "one periodic stack of amorphous Al₀.₈Ca₀.₂O₀.₈₅N₀.₃₇ and 4H-SiC(0001), with two interfaces", "formula": "Al43Ca11C120H24N23O53Si120", "method": "Quenched from the melt with the learned potential PET-MAD, and partly relaxed in r²SCAN with the channel's inner planes held. The barriers use this stack's line-up, HSE06 edges for the channel, and dielectric-dependent PBE0 edges for the vibrating glass. The channel is two mirrored halves, whose backs are capped with hydrogen and face each other across a gap.", "check_against_measurements": {"summary": "Barriers for holes were compared with 18 photoemission values from three groups, mostly of simple oxides on GaN. A change of insulator within one group's values was 0.63 eV off, against 1.03 eV for predicting no change, but among the metal oxides alone it was hardly better than predicting no change. Barriers for electrons failed the same check (1.6 eV off, no better than no change), and oxynitrides, the interface's own dipole and the other properties are unchecked.", "properties": {"barrier for holes": {"bar": "missed, with an error in a change of 0.63 eV, where 0.5 was allowed and predicting no change gives 1.03", "least_change_taken_as_resolved": "0.65 eV"}}, "failed": {"barrier for electrons": "an error in a change of 1.63 eV, against a bar of 0.50 and 1.60 for predicting no change"}}, "known_limit": "Against 12 measured cases on GaN and SiC, ten of this method's conduction edges were within about 0.8 eV, as often high as low. MgO's was about 3 eV too low, and that of an oxide of Al and Ti 1.5 eV too high. So a change in the barrier for electrons between insulators was no better than predicting none.", "caveats": ["By our own rule, a cell is partly crystallised if its cations' strongest Bragg peak is over half a perfect crystal's. Glassy ones have 0.15 to 0.4 of it, and some lie between.", "The hybrid's gaps of these glasses can miss those of real films by about 2 eV either way. Silica's is 9.9 eV against a measured 8.9 (Afanas'ev and Stesmans, 2000), and MgO's barriers on GaN are 2.3 eV for holes and 0.1 for electrons, against a measured 1.2 and 2.8 (Supardan and colleagues, 2019)."], "against_photoemission": "This very pair wasn't compared. In the check's Al₂O₃ on 4H-SiC, the insulator's conduction edge over the channel's valence edge is 0.82 eV below one group's measured value, and the barrier for holes is 0.71 eV above one group's measured value. Nitrogen moves the valence edge, and this design may miss by another amount.", "quench_ps": 13.8, "partly_crystallised": false, "strongest_bragg_peak_of_the_cations": 0.174, "barriers_ev": {"electrons": 0.321, "holes": 1.545}, "r2scan_gap_at_one_k_point_ev": 1.723, "largest_force_left_ev_angstrom": 0.054, "structure_from_learned_potential": {"lattice_angstrom": [[9.228, 5.328, 0.0], [-9.228, 5.328, 0.0], [0.0, 0.0, 47.031]], "sites_fractional": [["Si", 0.0037, 0.5013, 0.5821], ["Si", 0.1705, 0.8394, 0.5867], ["Si", 0.0009, 0.998, 0.5817], ["Si", 0.1591, 0.327, 0.5808], ["Si", 0.3313, 0.6655, 0.5841], ["Si", 0.3335, 0.1707, 0.5849], ["Si", 0.492, 0.5016, 0.5846], ["Si", 0.6664, 0.8345, 0.5754], ["Si", 0.5056, 0.011, 0.5866], ["Si", 0.6674, 0.3392, 0.5815], ["Si", 0.8363, 0.6694, 0.5844], ["Si", 0.8354, 0.1714, 0.5801], ["C", 0.1693, 0.6715, 0.5703], ["C", 0.3374, 0.0042, 0.5711], ["C", 0.1663, 0.165, 0.5684], ["C", 0.3284, 0.4989, 0.5696], ["C", 0.4997, 0.8371, 0.5713], ["C", 0.4991, 0.3388, 0.5702], ["C", 0.6653, 0.6659, 0.5703], ["C", 0.834, 0.0011, 0.5688], ["C", 0.6671, 0.1699, 0.5689], ["C", 0.8363, 0.5044, 0.5696], ["C", 0.001, 0.8326, 0.5699], ["C", 0.9997, 0.3349, 0.5672], ["Si", 0.1671, 0.6681, 0.53], ["Si", 0.3341, 0.0009, 0.5306], ["Si", 0.1674, 0.166, 0.529], ["Si", 0.332, 0.4994, 0.5294], ["Si", 0.4988, 0.8344, 0.5292], ["Si", 0.499, 0.3338, 0.5298], ["Si", 0.6664, 0.6655, 0.5289], ["Si", 0.8341, 0.0005, 0.5281], ["Si", 0.6656, 0.1671, 0.5291], ["Si", 0.8344, 0.5012, 0.5294], ["Si", 0.0013, 0.8329, 0.5298], ["Si", 0.0001, 0.3342, 0.5281], ["C", 0.1667, 0.5, 0.5159], ["C", 0.3333, 0.8333, 0.5159], ["C", 0.1667, 1.0, 0.5159], ["C", 0.3333, 0.3333, 0.5159], ["C", 0.5, 0.6667, 0.5159], ["C", 0.5, 0.1667, 0.5159], ["C", 0.6667, 0.5, 0.5159], ["C", 0.8333, 0.8333, 0.5159], ["C", 0.6667, 1.0, 0.5159], ["C", 0.8333, 0.3333, 0.5159], ["C", 0.0, 0.6667, 0.5159], ["C", 0.0, 0.1667, 0.5159], ["Si", 0.1667, 0.5, 0.4756], ["Si", 0.3333, 0.8333, 0.4756], ["Si", 0.1667, 1.0, 0.4756], ["Si", 0.3333, 0.3333, 0.4756], ["Si", 0.5, 0.6667, 0.4756], ["Si", 0.5, 0.1667, 0.4756], ["Si", 0.6667, 0.5, 0.4756], ["Si", 0.8333, 0.8333, 0.4756], ["Si", 0.6667, 1.0, 0.4756], ["Si", 0.8333, 0.3333, 0.4756], ["Si", 0.0, 0.6667, 0.4756], ["Si", 0.0, 0.1667, 0.4756], ["C", 0.1667, 0.6667, 0.4622], ["C", 0.3333, 0.0, 0.4622], ["C", 0.1667, 0.1667, 0.4622], ["C", 0.3333, 0.5, 0.4622], ["C", 0.5, 0.8333, 0.4622], ["C", 0.5, 0.3333, 0.4622], ["C", 0.6667, 0.6667, 0.4622], ["C", 0.8333, 0.0, 0.4622], ["C", 0.6667, 0.1667, 0.4622], ["C", 0.8333, 0.5, 0.4622], ["C", 0.0, 0.8333, 0.4622], ["C", 0.0, 0.3333, 0.4622], ["Si", 0.1667, 0.6667, 0.4221], ["Si", 0.3333, 0.0, 0.4221], ["Si", 0.1667, 0.1667, 0.4221], ["Si", 0.3333, 0.5, 0.4221], ["Si", 0.5, 0.8333, 0.4221], ["Si", 0.5, 0.3333, 0.4221], ["Si", 0.6667, 0.6667, 0.4221], ["Si", 0.8333, 0.0, 0.4221], ["Si", 0.6667, 0.1667, 0.4221], ["Si", 0.8333, 0.5, 0.4221], ["Si", 0.0, 0.8333, 0.4221], ["Si", 0.0, 0.3333, 0.4221], ["C", 1.0, 0.5, 0.4088], ["C", 0.1667, 0.8333, 0.4088], ["C", 0.0, 0.0, 0.4088], ["C", 0.1667, 0.3333, 0.4088], ["C", 0.3333, 0.6667, 0.4088], ["C", 0.3333, 0.1667, 0.4088], ["C", 0.5, 0.5, 0.4088], ["C", 0.6667, 0.8333, 0.4088], ["C", 0.5, 1.0, 0.4088], ["C", 0.6667, 0.3333, 0.4088], ["C", 0.8333, 0.6667, 0.4088], ["C", 0.8333, 0.1667, 0.4088], ["Si", 1.0, 0.5, 0.3685], ["Si", 0.1667, 0.8333, 0.3685], ["Si", 0.0, 0.0, 0.3685], ["Si", 0.1667, 0.3333, 0.3685], ["Si", 0.3333, 0.6667, 0.3685], ["Si", 0.3333, 0.1667, 0.3685], ["Si", 0.5, 0.5, 0.3685], ["Si", 0.6667, 0.8333, 0.3685], ["Si", 0.5, 1.0, 0.3685], ["Si", 0.6667, 0.3333, 0.3685], ["Si", 0.8333, 0.6667, 0.3685], ["Si", 0.8333, 0.1667, 0.3685], ["C", 0.1667, 0.6667, 0.3551], ["C", 0.3333, 0.0, 0.3551], ["C", 0.1667, 0.1667, 0.3551], ["C", 0.3333, 0.5, 0.3551], ["C", 0.5, 0.8333, 0.3551], ["C", 0.5, 0.3333, 0.3551], ["C", 0.6667, 0.6667, 0.3551], ["C", 0.8333, 0.0, 0.3551], ["C", 0.6667, 0.1667, 0.3551], ["C", 0.8333, 0.5, 0.3551], ["C", 0.0, 0.8333, 0.3551], ["C", 0.0, 0.3333, 0.3551], ["H", 0.1667, 0.6667, 0.3324], ["H", 0.3333, 0.0, 0.3324], ["H", 0.1667, 0.1667, 0.3324], ["H", 0.3333, 0.5, 0.3324], ["H", 0.5, 0.8333, 0.3324], ["H", 0.5, 0.3333, 0.3324], ["H", 0.6667, 0.6667, 0.3324], ["H", 0.8333, 0.0, 0.3324], ["H", 0.6667, 0.1667, 0.3324], ["H", 0.8333, 0.5, 0.3324], ["H", 0.0, 0.8333, 0.3324], ["H", 0.0, 0.3333, 0.3324], ["Si", 0.0023, 0.4999, 0.9996], ["Si", 0.1645, 0.8348, 0.9997], ["Si", 0.0082, 0.0038, 0.9958], ["Si", 0.1703, 0.3334, 0.9989], ["Si", 0.3381, 0.6741, 0.9984], ["Si", 0.3319, 0.1684, 0.0011], ["Si", 0.5041, 0.5055, 0.0008], ["Si", 0.6691, 0.8365, 0.0003], ["Si", 0.4999, 0.0045, 0.003], ["Si", 0.6622, 0.3321, 0.0006], ["Si", 0.8322, 0.6664, 0.0007], ["Si", 0.8329, 0.171, 0.9992], ["C", 0.1685, 0.6689, 0.0123], ["C", 0.3302, 0.0005, 0.0136], ["C", 0.1666, 0.1679, 0.0133], ["C", 0.3343, 0.5047, 0.0122], ["C", 0.5012, 0.8363, 0.0139], ["C", 0.4996, 0.3352, 0.0143], ["C", 0.6688, 0.6707, 0.014], ["C", 0.8388, 0.0046, 0.0113], ["C", 0.6677, 0.1702, 0.0144], ["C", 0.8333, 0.4977, 0.013], ["C", 0.9999, 0.8359, 0.0129], ["C", 0.003, 0.3349, 0.0124], ["Si", 0.1671, 0.6671, 0.0531], ["Si", 0.3319, 0.9997, 0.0539], ["Si", 0.1659, 0.1665, 0.0533], ["Si", 0.3332, 0.5009, 0.053], ["Si", 0.4999, 0.8331, 0.0538], ["Si", 0.5, 0.3336, 0.054], ["Si", 0.6672, 0.6676, 0.0538], ["Si", 0.8352, 0.001, 0.0525], ["Si", 0.6673, 0.1676, 0.0541], ["Si", 0.8334, 0.4993, 0.0534], ["Si", 0.0, 0.8346, 0.0531], ["Si", 0.0006, 0.3335, 0.0531], ["C", 0.1667, 0.5, 0.0668], ["C", 0.3333, 0.8333, 0.0668], ["C", 0.1667, 1.0, 0.0668], ["C", 0.3333, 0.3333, 0.0668], ["C", 0.5, 0.6667, 0.0668], ["C", 0.5, 0.1667, 0.0668], ["C", 0.6667, 0.5, 0.0668], ["C", 0.8333, 0.8333, 0.0668], ["C", 0.6667, 1.0, 0.0668], ["C", 0.8333, 0.3333, 0.0668], ["C", 0.0, 0.6667, 0.0668], ["C", 0.0, 0.1667, 0.0668], ["Si", 0.1667, 0.5, 0.1071], ["Si", 0.3333, 0.8333, 0.1071], ["Si", 0.1667, 1.0, 0.1071], ["Si", 0.3333, 0.3333, 0.1071], ["Si", 0.5, 0.6667, 0.1071], ["Si", 0.5, 0.1667, 0.1071], ["Si", 0.6667, 0.5, 0.1071], ["Si", 0.8333, 0.8333, 0.1071], ["Si", 0.6667, 1.0, 0.1071], ["Si", 0.8333, 0.3333, 0.1071], ["Si", 0.0, 0.6667, 0.1071], ["Si", 0.0, 0.1667, 0.1071], ["C", 0.1667, 0.6667, 0.1205], ["C", 0.3333, 0.0, 0.1205], ["C", 0.1667, 0.1667, 0.1205], ["C", 0.3333, 0.5, 0.1205], ["C", 0.5, 0.8333, 0.1205], ["C", 0.5, 0.3333, 0.1205], ["C", 0.6667, 0.6667, 0.1205], ["C", 0.8333, 0.0, 0.1205], ["C", 0.6667, 0.1667, 0.1205], ["C", 0.8333, 0.5, 0.1205], ["C", 0.0, 0.8333, 0.1205], ["C", 0.0, 0.3333, 0.1205], ["Si", 0.1667, 0.6667, 0.1606], ["Si", 0.3333, 0.0, 0.1606], ["Si", 0.1667, 0.1667, 0.1606], ["Si", 0.3333, 0.5, 0.1606], ["Si", 0.5, 0.8333, 0.1606], ["Si", 0.5, 0.3333, 0.1606], ["Si", 0.6667, 0.6667, 0.1606], ["Si", 0.8333, 0.0, 0.1606], ["Si", 0.6667, 0.1667, 0.1606], ["Si", 0.8333, 0.5, 0.1606], ["Si", 0.0, 0.8333, 0.1606], ["Si", 0.0, 0.3333, 0.1606], ["C", 1.0, 0.5, 0.1739], ["C", 0.1667, 0.8333, 0.1739], ["C", 0.0, 0.0, 0.1739], ["C", 0.1667, 0.3333, 0.1739], ["C", 0.3333, 0.6667, 0.1739], ["C", 0.3333, 0.1667, 0.1739], ["C", 0.5, 0.5, 0.1739], ["C", 0.6667, 0.8333, 0.1739], ["C", 0.5, 1.0, 0.1739], ["C", 0.6667, 0.3333, 0.1739], ["C", 0.8333, 0.6667, 0.1739], ["C", 0.8333, 0.1667, 0.1739], ["Si", 1.0, 0.5, 0.2141], ["Si", 0.1667, 0.8333, 0.2141], ["Si", 0.0, 0.0, 0.2141], ["Si", 0.1667, 0.3333, 0.2141], ["Si", 0.3333, 0.6667, 0.2141], ["Si", 0.3333, 0.1667, 0.2141], ["Si", 0.5, 0.5, 0.2141], ["Si", 0.6667, 0.8333, 0.2141], ["Si", 0.5, 1.0, 0.2141], ["Si", 0.6667, 0.3333, 0.2141], ["Si", 0.8333, 0.6667, 0.2141], ["Si", 0.8333, 0.1667, 0.2141], ["C", 0.1667, 0.6667, 0.2276], ["C", 0.3333, 0.0, 0.2276], ["C", 0.1667, 0.1667, 0.2276], ["C", 0.3333, 0.5, 0.2276], ["C", 0.5, 0.8333, 0.2276], ["C", 0.5, 0.3333, 0.2276], ["C", 0.6667, 0.6667, 0.2276], ["C", 0.8333, 0.0, 0.2276], ["C", 0.6667, 0.1667, 0.2276], ["C", 0.8333, 0.5, 0.2276], ["C", 0.0, 0.8333, 0.2276], ["C", 0.0, 0.3333, 0.2276], ["H", 0.1667, 0.6667, 0.2503], ["H", 0.3333, 0.0, 0.2503], ["H", 0.1667, 0.1667, 0.2503], ["H", 0.3333, 0.5, 0.2503], ["H", 0.5, 0.8333, 0.2503], ["H", 0.5, 0.3333, 0.2503], ["H", 0.6667, 0.6667, 0.2503], ["H", 0.8333, 0.0, 0.2503], ["H", 0.6667, 0.1667, 0.2503], ["H", 0.8333, 0.5, 0.2503], ["H", 0.0, 0.8333, 0.2503], ["H", 0.0, 0.3333, 0.2503], ["N", 0.8438, 0.3079, 0.6597], ["Ca", 0.3602, 0.313, 0.8186], ["N", 0.3199, 0.1712, 0.6212], ["Al", 0.0783, 0.3367, 0.736], ["O", 0.1704, 0.0512, 0.9091], ["O", 0.1868, 0.4399, 0.6577], ["O", 0.9603, 0.273, 0.7663], ["O", 0.1311, 0.2594, 0.81], ["Al", 0.1893, 0.0851, 0.8712], ["O", 0.5077, 0.7762, 0.7881], ["O", 0.3639, 0.3268, 0.9239], ["O", 0.944, 0.6932, 0.7531], ["Al", 0.2068, 0.8298, 0.8265], ["O", 0.5057, 0.0115, 0.9681], ["Al", 0.9207, 0.5264, 0.8348], ["Al", 0.6548, 0.7672, 0.7598], ["O", 0.8418, 0.1808, 0.6146], ["Ca", 0.2732, 0.3419, 0.6891], ["N", 0.1142, 0.7138, 0.7012], ["O", 0.8178, 0.1836, 0.9649], ["O", 0.8636, 0.5475, 0.8685], ["N", 0.2886, 0.8699, 0.7897], ["O", 0.5006, 0.5455, 0.6732], ["O", 0.836, 0.6532, 0.9667], ["Ca", 0.8353, 0.9919, 0.9331], ["Al", 0.4955, 0.8743, 0.85], ["N", 0.627, 0.9982, 0.9241], ["Al", 0.3394, 0.0196, 0.6367], ["O", 0.1753, 0.3278, 0.9641], ["Ca", 0.1501, 0.6731, 0.7568], ["O", 0.0526, 0.9512, 0.7918], ["Al", 0.9173, 0.7541, 0.7867], ["O", 0.6321, 0.3085, 0.9644], ["O", 0.1262, 0.4219, 0.8661], ["O", 0.4835, 0.5164, 0.6191], ["N", 0.6383, 0.1439, 0.7061], ["N", 0.6232, 0.0964, 0.7665], ["Al", 0.297, 0.5597, 0.8571], ["Al", 0.2811, 0.6747, 0.7056], ["N", 0.6291, 0.5211, 0.8916], ["Al", 0.8508, 0.6812, 0.894], ["Ca", 0.6583, 0.4991, 0.6464], ["O", 0.7115, 0.8633, 0.6818], ["Al", 0.0085, 0.3434, 0.6381], ["Ca", 0.659, 0.3191, 0.7497], ["Ca", 0.1756, 0.4848, 0.9335], ["O", 0.6728, 0.3408, 0.6162], ["Al", 0.6031, 0.7187, 0.8157], ["O", 0.0131, 0.0634, 0.8541], ["Al", 0.2297, 0.9937, 0.777], ["Ca", 0.9173, 0.0323, 0.7022], ["N", 0.257, 0.0068, 0.8443], ["Al", 0.9816, 0.6507, 0.9508], ["O", 0.8365, 0.4424, 0.7185], ["Al", 0.7344, 0.2005, 0.8365], ["O", 0.1775, 0.2451, 0.7329], ["O", 0.3128, 0.2782, 0.8667], ["Al", 0.0379, 0.3546, 0.8003], ["Al", 0.8123, 0.9557, 0.8644], ["O", 0.1468, 0.8218, 0.9643], ["O", 0.201, 0.517, 0.7268], ["Al", 0.0135, 0.0726, 0.8134], ["O", 0.8436, 0.0456, 0.8041], ["Al", 0.5809, 0.9954, 0.7326], ["Al", 0.4918, 0.9619, 0.7904], ["Al", 0.4825, 0.3398, 0.9518], ["O", 0.1735, 0.53, 0.7895], ["Al", 0.8235, 0.2951, 0.6973], ["O", 0.7379, 0.9515, 0.7457], ["O", 0.3663, 0.6982, 0.6724], ["Al", 0.0092, 0.2448, 0.8772], ["Al", 0.4558, 0.0897, 0.8493], ["N", 0.0359, 0.0155, 0.9591], ["Al", 0.1479, 0.153, 0.6327], ["O", 0.3559, 0.6985, 0.9627], ["O", 0.06, 0.2332, 0.9124], ["N", 0.0023, 0.7289, 0.9168], ["N", 0.304, 0.7243, 0.8402], ["Ca", 0.5461, 0.9256, 0.6689], ["Al", 0.7967, 0.0986, 0.7722], ["N", 0.177, 0.8505, 0.6228], ["O", 0.0114, 0.5124, 0.9639], ["Al", 0.258, 0.9017, 0.7085], ["O", 0.411, 0.5566, 0.8242], ["O", 0.4774, 0.9811, 0.877], ["Al", 0.518, 0.8658, 0.9505], ["O", 0.828, 0.6701, 0.6189], ["N", 0.3441, 0.0187, 0.6765], ["N", 0.7306, 0.7161, 0.7909], ["O", 0.3367, 0.1789, 0.9662], ["O", 0.5153, 0.5003, 0.9668], ["Al", 0.4267, 0.4106, 0.8914], ["Al", 0.3001, 0.1916, 0.741], ["Al", 0.9224, 0.6335, 0.7143], ["O", 0.6551, 0.837, 0.9658], ["O", 0.2201, 0.9969, 0.7375], ["N", 0.524, 0.038, 0.6236], ["O", 0.451, 0.2729, 0.7181], ["Al", 0.3325, 0.6554, 0.805], ["O", 0.0176, 0.4875, 0.6162], ["Al", 0.4853, 0.1592, 0.6963], ["O", 0.8108, 0.6695, 0.6899], ["Al", 0.7084, 0.2105, 0.6322], ["Ca", 0.9731, 0.8404, 0.6503], ["N", 0.8033, 0.8279, 0.8923], ["Al", 0.6161, 0.6885, 0.8819], ["Al", 0.38, 0.5709, 0.6468], ["O", 0.1252, 0.2925, 0.6152], ["O", 0.6828, 0.2677, 0.9106], ["O", 0.4131, 0.5769, 0.8864], ["N", 0.8905, 0.36, 0.8196], ["Al", 0.1726, 0.1914, 0.9373], ["O", 0.0069, 0.6968, 0.8165], ["N", 0.6271, 0.8067, 0.8503], ["Al", 0.6468, 0.6863, 0.695], ["O", 0.5975, 0.6581, 0.7307], ["O", 0.3463, 0.1875, 0.777], ["Al", 0.691, 0.3916, 0.8817], ["O", 0.3409, 0.6636, 0.6185], ["Al", 0.6622, 0.1653, 0.946], ["Al", 0.0912, 0.9085, 0.9348], ["Ca", 0.1572, 0.66, 0.6488], ["N", 0.3951, 0.8517, 0.7242], ["O", 0.9964, 0.0009, 0.6163], ["N", 0.614, 0.2688, 0.8527], ["N", 0.5592, 0.0273, 0.8252], ["O", 0.0979, 0.1162, 0.6684], ["N", 0.8088, 0.133, 0.8691], ["Al", 0.6486, 0.1, 0.8927], ["O", 0.9485, 0.2476, 0.7102]]}, "structure_after_r2scan": {"lattice_angstrom": [[9.228, 5.328, 0.0], [-9.228, 5.328, 0.0], [0.0, 0.0, 47.031]], "sites_fractional": [["Si", 0.0032, 0.4992, 0.5823], ["Si", 0.1692, 0.8365, 0.5868], ["Si", 0.9991, 0.9955, 0.5815], ["Si", 0.1585, 0.3247, 0.5808], ["Si", 0.3312, 0.6631, 0.5843], ["Si", 0.3327, 0.1679, 0.5852], ["Si", 0.4917, 0.4998, 0.5844], ["Si", 0.6658, 0.8328, 0.5755], ["Si", 0.5047, 0.0078, 0.5865], ["Si", 0.6671, 0.3366, 0.5817], ["Si", 0.8347, 0.6669, 0.5841], ["Si", 0.8349, 0.1696, 0.5799], ["C", 0.1686, 0.6694, 0.5706], ["C", 0.3363, 0.0019, 0.5712], ["C", 0.1659, 0.1632, 0.5685], ["C", 0.3277, 0.4967, 0.5697], ["C", 0.4988, 0.835, 0.5712], ["C", 0.4989, 0.3366, 0.5705], ["C", 0.6644, 0.6644, 0.5701], ["C", 0.8332, 0.9996, 0.5686], ["C", 0.6664, 0.1678, 0.5689], ["C", 0.8356, 0.502, 0.5697], ["C", 0.0001, 0.8306, 0.5699], ["C", 0.9996, 0.3335, 0.5673], ["Si", 0.167, 0.6675, 0.5301], ["Si", 0.334, 0.0005, 0.5306], ["Si", 0.1675, 0.1656, 0.529], ["Si", 0.3316, 0.4987, 0.5295], ["Si", 0.4987, 0.834, 0.5292], ["Si", 0.4989, 0.3334, 0.5299], ["Si", 0.6663, 0.6654, 0.5289], ["Si", 0.8338, 0.0001, 0.528], ["Si", 0.6655, 0.1668, 0.5291], ["Si", 0.8345, 0.5009, 0.5295], ["Si", 0.0012, 0.8324, 0.5298], ["Si", 0.0001, 0.3341, 0.5282], ["C", 0.1667, 0.5, 0.5159], ["C", 0.3333, 0.8333, 0.5159], ["C", 0.1667, 1.0, 0.5159], ["C", 0.3333, 0.3333, 0.5159], ["C", 0.5, 0.6667, 0.5159], ["C", 0.5, 0.1667, 0.5159], ["C", 0.6667, 0.5, 0.5159], ["C", 0.8333, 0.8333, 0.5159], ["C", 0.6667, 1.0, 0.5159], ["C", 0.8333, 0.3333, 0.5159], ["C", 0.0, 0.6667, 0.5159], ["C", 0.0, 0.1667, 0.5159], ["Si", 0.1667, 0.5, 0.4756], ["Si", 0.3333, 0.8333, 0.4756], ["Si", 0.1667, 1.0, 0.4756], ["Si", 0.3333, 0.3333, 0.4756], ["Si", 0.5, 0.6667, 0.4756], ["Si", 0.5, 0.1667, 0.4756], ["Si", 0.6667, 0.5, 0.4756], ["Si", 0.8333, 0.8333, 0.4756], ["Si", 0.6667, 1.0, 0.4756], ["Si", 0.8333, 0.3333, 0.4756], ["Si", 0.0, 0.6667, 0.4756], ["Si", 0.0, 0.1667, 0.4756], ["C", 0.1667, 0.6667, 0.4622], ["C", 0.3333, 0.0, 0.4622], ["C", 0.1667, 0.1667, 0.4622], ["C", 0.3333, 0.5, 0.4622], ["C", 0.5, 0.8333, 0.4622], ["C", 0.5, 0.3333, 0.4622], ["C", 0.6667, 0.6667, 0.4622], ["C", 0.8333, 0.0, 0.4622], ["C", 0.6667, 0.1667, 0.4622], ["C", 0.8333, 0.5, 0.4622], ["C", 0.0, 0.8333, 0.4622], ["C", 0.0, 0.3333, 0.4622], ["Si", 0.1667, 0.6667, 0.4221], ["Si", 0.3333, 0.0, 0.4221], ["Si", 0.1667, 0.1667, 0.4221], ["Si", 0.3333, 0.5, 0.4221], ["Si", 0.5, 0.8333, 0.4221], ["Si", 0.5, 0.3333, 0.4221], ["Si", 0.6667, 0.6667, 0.4221], ["Si", 0.8333, 0.0, 0.4221], ["Si", 0.6667, 0.1667, 0.4221], ["Si", 0.8333, 0.5, 0.4221], ["Si", 0.0, 0.8333, 0.4221], ["Si", 0.0, 0.3333, 0.4221], ["C", 1.0, 0.5, 0.4088], ["C", 0.1667, 0.8333, 0.4088], ["C", 0.0, 0.0, 0.4088], ["C", 0.1667, 0.3333, 0.4088], ["C", 0.3333, 0.6667, 0.4088], ["C", 0.3333, 0.1667, 0.4088], ["C", 0.5, 0.5, 0.4088], ["C", 0.6667, 0.8333, 0.4088], ["C", 0.5, 1.0, 0.4088], ["C", 0.6667, 0.3333, 0.4088], ["C", 0.8333, 0.6667, 0.4088], ["C", 0.8333, 0.1667, 0.4088], ["Si", 1.0, 0.5, 0.3685], ["Si", 0.1667, 0.8333, 0.3685], ["Si", 0.0, 0.0, 0.3685], ["Si", 0.1667, 0.3333, 0.3685], ["Si", 0.3333, 0.6667, 0.3685], ["Si", 0.3333, 0.1667, 0.3685], ["Si", 0.5, 0.5, 0.3685], ["Si", 0.6667, 0.8333, 0.3685], ["Si", 0.5, 1.0, 0.3685], ["Si", 0.6667, 0.3333, 0.3685], ["Si", 0.8333, 0.6667, 0.3685], ["Si", 0.8333, 0.1667, 0.3685], ["C", 0.1667, 0.6667, 0.3551], ["C", 0.3333, 0.0, 0.3551], ["C", 0.1667, 0.1667, 0.3551], ["C", 0.3333, 0.5, 0.3551], ["C", 0.5, 0.8333, 0.3551], ["C", 0.5, 0.3333, 0.3551], ["C", 0.6667, 0.6667, 0.3551], ["C", 0.8333, 0.0, 0.3551], ["C", 0.6667, 0.1667, 0.3551], ["C", 0.8333, 0.5, 0.3551], ["C", 0.0, 0.8333, 0.3551], ["C", 0.0, 0.3333, 0.3551], ["H", 0.1667, 0.6667, 0.3324], ["H", 0.3333, 0.0, 0.3324], ["H", 0.1667, 0.1667, 0.3324], ["H", 0.3333, 0.5, 0.3324], ["H", 0.5, 0.8333, 0.3324], ["H", 0.5, 0.3333, 0.3324], ["H", 0.6667, 0.6667, 0.3324], ["H", 0.8333, 0.0, 0.3324], ["H", 0.6667, 0.1667, 0.3324], ["H", 0.8333, 0.5, 0.3324], ["H", 0.0, 0.8333, 0.3324], ["H", 0.0, 0.3333, 0.3324], ["Si", 0.0009, 0.4972, 0.9998], ["Si", 0.163, 0.8315, 0.9997], ["Si", 0.0069, 0.0005, 0.996], ["Si", 0.1686, 0.3301, 0.9992], ["Si", 0.3365, 0.6705, 0.9986], ["Si", 0.3308, 0.1657, 0.0012], ["Si", 0.503, 0.5026, 0.0006], ["Si", 0.6677, 0.8332, 0.0006], ["Si", 0.4987, 0.0016, 0.0029], ["Si", 0.6614, 0.3293, 0.0005], ["Si", 0.8312, 0.6638, 0.0007], ["Si", 0.8314, 0.1679, 0.9992], ["C", 0.1675, 0.6664, 0.0124], ["C", 0.3295, 0.998, 0.0135], ["C", 0.1657, 0.1653, 0.0134], ["C", 0.3335, 0.5018, 0.0121], ["C", 0.5001, 0.8338, 0.014], ["C", 0.4989, 0.3328, 0.0142], ["C", 0.6677, 0.6678, 0.0139], ["C", 0.8374, 0.0019, 0.0113], ["C", 0.6665, 0.1675, 0.0143], ["C", 0.832, 0.4952, 0.013], ["C", 0.9988, 0.833, 0.013], ["C", 0.0015, 0.3321, 0.0123], ["Si", 0.167, 0.6666, 0.0531], ["Si", 0.3317, 0.9992, 0.0537], ["Si", 0.1657, 0.1659, 0.0533], ["Si", 0.3331, 0.5004, 0.0529], ["Si", 0.4997, 0.8327, 0.0538], ["Si", 0.4998, 0.3332, 0.0539], ["Si", 0.6671, 0.6671, 0.0537], ["Si", 0.835, 0.0005, 0.0525], ["Si", 0.6671, 0.1672, 0.054], ["Si", 0.8329, 0.4985, 0.0534], ["Si", 0.9997, 0.834, 0.0531], ["Si", 0.0003, 0.3329, 0.0531], ["C", 0.1667, 0.5, 0.0668], ["C", 0.3333, 0.8333, 0.0668], ["C", 0.1667, 1.0, 0.0668], ["C", 0.3333, 0.3333, 0.0668], ["C", 0.5, 0.6667, 0.0668], ["C", 0.5, 0.1667, 0.0668], ["C", 0.6667, 0.5, 0.0668], ["C", 0.8333, 0.8333, 0.0668], ["C", 0.6667, 1.0, 0.0668], ["C", 0.8333, 0.3333, 0.0668], ["C", 0.0, 0.6667, 0.0668], ["C", 0.0, 0.1667, 0.0668], ["Si", 0.1667, 0.5, 0.1071], ["Si", 0.3333, 0.8333, 0.1071], ["Si", 0.1667, 1.0, 0.1071], ["Si", 0.3333, 0.3333, 0.1071], ["Si", 0.5, 0.6667, 0.1071], ["Si", 0.5, 0.1667, 0.1071], ["Si", 0.6667, 0.5, 0.1071], ["Si", 0.8333, 0.8333, 0.1071], ["Si", 0.6667, 1.0, 0.1071], ["Si", 0.8333, 0.3333, 0.1071], ["Si", 0.0, 0.6667, 0.1071], ["Si", 0.0, 0.1667, 0.1071], ["C", 0.1667, 0.6667, 0.1205], ["C", 0.3333, 0.0, 0.1205], ["C", 0.1667, 0.1667, 0.1205], ["C", 0.3333, 0.5, 0.1205], ["C", 0.5, 0.8333, 0.1205], ["C", 0.5, 0.3333, 0.1205], ["C", 0.6667, 0.6667, 0.1205], ["C", 0.8333, 0.0, 0.1205], ["C", 0.6667, 0.1667, 0.1205], ["C", 0.8333, 0.5, 0.1205], ["C", 0.0, 0.8333, 0.1205], ["C", 0.0, 0.3333, 0.1205], ["Si", 0.1667, 0.6667, 0.1606], ["Si", 0.3333, 0.0, 0.1606], ["Si", 0.1667, 0.1667, 0.1606], ["Si", 0.3333, 0.5, 0.1606], ["Si", 0.5, 0.8333, 0.1606], ["Si", 0.5, 0.3333, 0.1606], ["Si", 0.6667, 0.6667, 0.1606], ["Si", 0.8333, 0.0, 0.1606], ["Si", 0.6667, 0.1667, 0.1606], ["Si", 0.8333, 0.5, 0.1606], ["Si", 0.0, 0.8333, 0.1606], ["Si", 0.0, 0.3333, 0.1606], ["C", 1.0, 0.5, 0.1739], ["C", 0.1667, 0.8333, 0.1739], ["C", 0.0, 0.0, 0.1739], ["C", 0.1667, 0.3333, 0.1739], ["C", 0.3333, 0.6667, 0.1739], ["C", 0.3333, 0.1667, 0.1739], ["C", 0.5, 0.5, 0.1739], ["C", 0.6667, 0.8333, 0.1739], ["C", 0.5, 1.0, 0.1739], ["C", 0.6667, 0.3333, 0.1739], ["C", 0.8333, 0.6667, 0.1739], ["C", 0.8333, 0.1667, 0.1739], ["Si", 1.0, 0.5, 0.2141], ["Si", 0.1667, 0.8333, 0.2141], ["Si", 0.0, 0.0, 0.2141], ["Si", 0.1667, 0.3333, 0.2141], ["Si", 0.3333, 0.6667, 0.2141], ["Si", 0.3333, 0.1667, 0.2141], ["Si", 0.5, 0.5, 0.2141], ["Si", 0.6667, 0.8333, 0.2141], ["Si", 0.5, 1.0, 0.2141], ["Si", 0.6667, 0.3333, 0.2141], ["Si", 0.8333, 0.6667, 0.2141], ["Si", 0.8333, 0.1667, 0.2141], ["C", 0.1667, 0.6667, 0.2276], ["C", 0.3333, 0.0, 0.2276], ["C", 0.1667, 0.1667, 0.2276], ["C", 0.3333, 0.5, 0.2276], ["C", 0.5, 0.8333, 0.2276], ["C", 0.5, 0.3333, 0.2276], ["C", 0.6667, 0.6667, 0.2276], ["C", 0.8333, 0.0, 0.2276], ["C", 0.6667, 0.1667, 0.2276], ["C", 0.8333, 0.5, 0.2276], ["C", 0.0, 0.8333, 0.2276], ["C", 0.0, 0.3333, 0.2276], ["H", 0.1667, 0.6667, 0.2503], ["H", 0.3333, 0.0, 0.2503], ["H", 0.1667, 0.1667, 0.2503], ["H", 0.3333, 0.5, 0.2503], ["H", 0.5, 0.8333, 0.2503], ["H", 0.5, 0.3333, 0.2503], ["H", 0.6667, 0.6667, 0.2503], ["H", 0.8333, 0.0, 0.2503], ["H", 0.6667, 0.1667, 0.2503], ["H", 0.8333, 0.5, 0.2503], ["H", 0.0, 0.8333, 0.2503], ["H", 0.0, 0.3333, 0.2503], ["N", 0.8409, 0.2983, 0.6599], ["Ca", 0.3531, 0.2973, 0.8189], ["N", 0.3177, 0.165, 0.6215], ["Al", 0.0806, 0.3251, 0.7368], ["O", 0.1678, 0.0423, 0.9094], ["O", 0.1829, 0.4334, 0.6575], ["O", 0.9552, 0.2553, 0.7661], ["O", 0.1242, 0.2435, 0.81], ["Al", 0.1837, 0.0711, 0.8716], ["O", 0.5, 0.7593, 0.7881], ["O", 0.3592, 0.3192, 0.9241], ["O", 0.938, 0.6785, 0.7535], ["Al", 0.1989, 0.8141, 0.827], ["O", 0.5042, 0.0059, 0.968], ["Al", 0.9142, 0.5092, 0.8354], ["Al", 0.6468, 0.75, 0.7602], ["O", 0.8414, 0.1786, 0.6144], ["Ca", 0.2608, 0.3299, 0.689], ["N", 0.1132, 0.7028, 0.7017], ["O", 0.8149, 0.1774, 0.9647], ["O", 0.8589, 0.5317, 0.8692], ["N", 0.2796, 0.853, 0.79], ["O", 0.494, 0.5303, 0.6734], ["O", 0.8351, 0.6501, 0.9667], ["Ca", 0.8319, 0.9813, 0.9337], ["Al", 0.4875, 0.8587, 0.8501], ["N", 0.6242, 0.988, 0.9242], ["Al", 0.3392, 0.0145, 0.6371], ["O", 0.1717, 0.3217, 0.9642], ["Ca", 0.1431, 0.6581, 0.7566], ["O", 0.0438, 0.9337, 0.7924], ["Al", 0.9085, 0.7367, 0.7872], ["O", 0.6297, 0.3028, 0.9644], ["O", 0.1184, 0.4058, 0.8651], ["O", 0.4829, 0.5135, 0.619], ["N", 0.6446, 0.128, 0.7064], ["N", 0.6191, 0.0808, 0.767], ["Al", 0.2893, 0.5446, 0.8568], ["Al", 0.2799, 0.6645, 0.7061], ["N", 0.6229, 0.5082, 0.8913], ["Al", 0.8452, 0.6685, 0.8943], ["Ca", 0.6538, 0.4916, 0.6458], ["O", 0.7078, 0.846, 0.6811], ["Al", 0.0049, 0.3375, 0.6378], ["Ca", 0.6653, 0.3054, 0.7509], ["Ca", 0.1692, 0.4757, 0.9343], ["O", 0.6726, 0.3354, 0.6165], ["Al", 0.5935, 0.7014, 0.8159], ["O", 0.0073, 0.0488, 0.8544], ["Al", 0.2203, 0.977, 0.7772], ["Ca", 0.9096, 0.0188, 0.7015], ["N", 0.25, 0.9913, 0.8448], ["Al", 0.9788, 0.6445, 0.9508], ["O", 0.8407, 0.4297, 0.7192], ["Al", 0.7263, 0.1839, 0.8364], ["O", 0.186, 0.2401, 0.7337], ["O", 0.3077, 0.2639, 0.8669], ["Al", 0.0307, 0.3384, 0.8003], ["Al", 0.8046, 0.941, 0.8646], ["O", 0.1437, 0.8162, 0.9643], ["O", 0.2, 0.5064, 0.7272], ["Al", 0.0074, 0.0572, 0.8139], ["O", 0.8379, 0.0306, 0.8047], ["Al", 0.5791, 0.9801, 0.7331], ["Al", 0.4831, 0.948, 0.7903], ["Al", 0.4805, 0.3348, 0.9518], ["O", 0.166, 0.5139, 0.7893], ["Al", 0.8283, 0.2842, 0.6975], ["O", 0.7339, 0.9353, 0.746], ["O", 0.3665, 0.6886, 0.673], ["Al", 0.0032, 0.2305, 0.8772], ["Al", 0.4485, 0.0743, 0.8497], ["N", 0.0343, 0.0095, 0.9593], ["Al", 0.1449, 0.1462, 0.6325], ["O", 0.3529, 0.6924, 0.9628], ["O", 0.0561, 0.2236, 0.9124], ["N", 0.9995, 0.722, 0.9167], ["N", 0.2964, 0.709, 0.8401], ["Ca", 0.5461, 0.9154, 0.6687], ["Al", 0.7912, 0.0812, 0.7727], ["N", 0.1756, 0.8463, 0.6231], ["O", 0.0091, 0.5074, 0.9641], ["Al", 0.2564, 0.8916, 0.7088], ["O", 0.4025, 0.541, 0.8243], ["O", 0.472, 0.9659, 0.8773], ["Al", 0.5152, 0.8583, 0.9509], ["O", 0.8234, 0.6648, 0.6185], ["N", 0.3482, 0.0109, 0.677], ["N", 0.721, 0.6971, 0.7913], ["O", 0.3343, 0.1751, 0.9662], ["O", 0.5141, 0.4957, 0.9665], ["Al", 0.4202, 0.398, 0.8913], ["Al", 0.3041, 0.1805, 0.7418], ["Al", 0.9195, 0.62, 0.7143], ["O", 0.6528, 0.8311, 0.9661], ["O", 0.2166, 0.9851, 0.7378], ["N", 0.5227, 0.0325, 0.6236], ["O", 0.4611, 0.2569, 0.7206], ["Al", 0.3241, 0.6411, 0.8049], ["O", 0.0165, 0.4845, 0.6165], ["Al", 0.4918, 0.1465, 0.6975], ["O", 0.8051, 0.6531, 0.6904], ["Al", 0.706, 0.2035, 0.6322], ["Ca", 0.9688, 0.833, 0.6495], ["N", 0.7964, 0.8138, 0.8923], ["Al", 0.6095, 0.6747, 0.8821], ["Al", 0.3775, 0.562, 0.6468], ["O", 0.1231, 0.287, 0.6151], ["O", 0.6787, 0.2556, 0.9107], ["O", 0.4068, 0.5635, 0.8859], ["N", 0.8816, 0.3438, 0.8192], ["Al", 0.1704, 0.1839, 0.938], ["O", 0.9978, 0.6798, 0.8172], ["N", 0.62, 0.792, 0.8503], ["Al", 0.641, 0.6698, 0.6952], ["O", 0.5886, 0.6438, 0.7307], ["O", 0.3389, 0.1697, 0.7782], ["Al", 0.6845, 0.3779, 0.882], ["O", 0.3421, 0.6604, 0.6188], ["Al", 0.6584, 0.1563, 0.946], ["Al", 0.0883, 0.901, 0.9351], ["Ca", 0.1602, 0.6563, 0.6488], ["N", 0.3922, 0.8409, 0.7246], ["O", 0.993, 0.9961, 0.6161], ["N", 0.6076, 0.2535, 0.853], ["N", 0.5501, 0.0117, 0.8254], ["O", 0.0931, 0.1054, 0.6681], ["N", 0.8027, 0.1184, 0.8691], ["Al", 0.6438, 0.0869, 0.8927], ["O", 0.9592, 0.2408, 0.7093]]}, "definitions": "The barrier for holes is the channel's valence edge less the insulator's, and that for electrons is the insulator's conduction edge less the channel's. By our own rule, the glass's valence edge passes over one filled level for every 20 anions, which in oxides usually puts it 0.2 to 0.7 eV under the highest, and with nitrogen can put it further. Its conduction edge passes over up to as many empty levels that are spread over fewer than ten atoms.", "run_times": ["r²SCAN and HSE06 on the channel's crystal (8 atoms): 8 s on 16 vCPUs (Intel Xeon).", "melt, quench and vibrations of the glass with PET-MAD, 6 runs (122 atoms): 1,854 to 3,709 s each on 4 vCPUs (AMD EPYC).", "r²SCAN relaxation of the glass in the DFT code, 6 runs (122 atoms): 168 to 503 s each on 16 vCPUs (AMD EPYC, Intel Xeon).", "levels of the glass in the DFT code, once with HSE06 and twice with dielectric-dependent PBE0, 6 runs (122 atoms): 201 to 718 s each on 16 vCPUs (Intel Xeon).", "melt and quench of the insulator on the channel with PET-MAD, 10 runs (298 atoms): 1,309 to 1,564 s each on 16 vCPUs (AMD EPYC).", "r²SCAN relaxation of the stack in the DFT code, 10 runs (394 atoms): 174 to 1,010 s each on 16 vCPUs (AMD EPYC, Intel Xeon)."]}